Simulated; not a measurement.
{"subject": "Diffusion of Si along the coincidence interface of Ru(0001) with β-Si3N4(0001)", "series": ["Solutes and the host's own atoms diffusing along the coincidence interface of Ru(0001) with β-Si3N4(0001), in which the moving element changes", "Diffusion of Si along interfaces of Ru (hcp), in which the liner or cap changes"], "method": "Plane-wave PAW r²SCAN, at a cutoff of 510 eV, with no spin–orbit coupling, zero-point energy, tunnelling or entropy. The periodic cell has 318 sites and one defect, 13.5 Å from its images. Its size is fixed, as are the atoms at its second interface, 12.5 Å away. The perfect crystal's cell has 96 sites, and meshes that are about as dense. A learned potential proposed the defect's forms and the hops between them, some of several atoms at once, from 4.5 Å into the Ru, where heights are negative, to 1.0 Å beyond the interface. The guest wasn't tried on the sites of the Si3N4 or inside that, where it may lie lower. An optimiser of ours then relaxed on r²SCAN's forces the forms that might be lowest, and the forms and saddles of the lowest routes, aiming at 0.03 eV/Å, on 2 k-points and with a Gaussian smearing of 0.25 eV. Those runs had no spin. It passed by those of the host's hops that the potential, corrected by the case's DFT results, put about 0.3 eV or more under their route's top. Hops in which atoms pass from site to site in a ring round the cell were left out. Each relaxed hop was traced from end to end, in steps that move no atom by more than about 1 Å, so a short one may have no points but its ends and its top. No frequencies were calculated. Each energy is a single point on 16 k-points, with a search for lower electronic states, extrapolated from a smearing of 0.15 eV. There the program solves a few k-points and interpolates to the rest, and the search's trials take a coarser mesh. The other methods are such single points on r²SCAN's deciding structures, on 16 k-points, scaled to their own volume of Ru: PBEsol (480 eV, lengths × 0.9954) and RPBE (480 eV, lengths × 1.0116). Lengths, charges and moments are r²SCAN's. A route is a chain of hops that carries Si on without end, at least partly along the named direction, and its migration barrier is its highest point over that defect's lowest form. A guest and its vacancy or extra atom travel together, within about half the cell's width, so routes on which they part are left out. Each activation energy counts from the lowest state in its own cell, so where the interface binds the mover it can have a higher one than the crystal and still carry more. An activation energy adds the cost of forming that defect from the lowest state of Si in the same cell, with the host's atoms taken from or given to the perfect crystal.", "known_errors": "In random cases without a gap, a second search, twice as hard and on another potential, changed the easiest direction's value by 0.03 eV on average (2% of the mean value), and by over 0.1 eV in 4 of 32, and the other direction's by 0.02 eV on average (1% of the mean value), and by over 0.1 eV in 3 of 32. In tests, mostly of metals' grain boundaries, a new search in a cell of about twice the area changed the easiest direction's value by 0.15 eV on average (8% of the mean value), and by over 0.1 eV in 7 of 12, and the other direction's by 0.13 eV on average (6% of the mean value), and by over 0.1 eV in 3 of 11. One ordered boundary or interface at 0 K isn't a real one, which is more disordered and has many routes.", "lab_check": "This sort missed its lab check, of activation energies along wires' interfaces. Differences between liners or caps were off by 0.39 eV, or 128% of their measured size. Real liners and caps are often amorphous, and ours are crystals.", "clean_interface": {"method": "r²SCAN", "surface_cells_of_wire_and_partner": [25, 3], "angle_between_their_shortest_lattice_vectors_deg": 30.0, "wire_strain_percent": 0, "partner_principal_strains_percent": [2.6, 2.6], "wire_thickness_A": 12.5, "partner_thickness_A": 12.0, "wire_atoms_in_a_full_layer": 25, "wire_atoms_added_at_the_interface": 0, "wires_outer_layers": [{"atoms": 25, "spacing_from_the_partners_first_layer_A": 2.01}], "pairs_across_the_interface": {"Ru-N": {"shortest_A": 2.09, "within_2.6_A": {"pairs_per_nm2": 11.4, "mean_A": 2.26}}, "Ru-Si": {"shortest_A": 2.3, "within_3.08_A": {"pairs_per_nm2": 17.1, "mean_A": 2.69}}}, "work_of_separation_J_m2": 2.63, "work_of_parting_one_layer_within_the_wire_J_m2": 5.14, "found_by": "learned potentials' searches over translations and the number of the wire's atoms, with the lowest forms relaxed in r²SCAN. The orientation and termination were chosen, and the interface was kept sharp."}, "in_the_perfect_crystal": [{"defect": "Si on a site", "searched": {"PET-MAD": {"starts": 5, "forms": 1}, "r²SCAN": {"forms": 1}}, "forms": [{"form": "A", "Si": {"neighbours_A": {"Ru": [2.64, 2.64, 2.64, 2.64, 2.64, 2.64, 2.71, 2.71, 2.71, 2.71, 2.71, 2.71]}, "next_atom_beyond_those_A": 3.78, "Voronoi_volume_A3": 13.5, "from_the_nearest_Ru_site_A": 0.0, "Bader_charge_e": 0.35}, "over_the_lowest_form_eV": {"r²SCAN": 0.0}}], "lowest_form_over_the_lowest_state_of_Si_here_eV": {"r²SCAN": 0.0, "PBEsol": 0.0, "RPBE": 0.0}}, {"defect": "Si in place of Ru, with one Ru vacancy", "searched": {"PET-MAD": {"starts": 40, "forms": 11, "paths": 30}, "r²SCAN": {"forms": 4, "paths": 2, "further_tops_looked_at": 1}}, "forms": [{"form": "A", "Si": {"neighbours_A": {"Ru": [2.61, 2.61, 2.65, 2.66, 2.66, 2.66, 2.66, 2.7, 2.7, 2.73, 2.73]}, "next_atom_beyond_those_A": 3.77, "Voronoi_volume_A3": 14.5, "from_the_nearest_Ru_site_A": 0.02, "Bader_charge_e": 0.31}, "emptiest_Ru_site_before_it_was_emptied": {"neighbours_A": {"Ru": [2.64, 2.64, 2.64, 2.64, 2.64, 2.64, 2.7, 2.7, 2.7, 2.7, 2.7, 2.7]}, "next_atom_beyond_those_A": 3.78, "Voronoi_volume_A3": 13.5}, "nearest_atom_to_that_site_now_A": 2.6, "Si_to_that_A": 2.62, "over_the_lowest_form_eV": {"r²SCAN": 0.0}}, {"form": "B", "Si": {"neighbours_A": {"Ru": [2.63, 2.63, 2.63, 2.63, 2.64, 2.64, 2.66, 2.68, 2.73, 2.74, 2.75]}, "next_atom_beyond_those_A": 3.75, "Voronoi_volume_A3": 14.5, "from_the_nearest_Ru_site_A": 0.04, "Bader_charge_e": 0.3}, "emptiest_Ru_site_before_it_was_emptied": {"neighbours_A": {"Ru": [2.64, 2.64, 2.64, 2.64, 2.64, 2.64, 2.7, 2.7, 2.7, 2.7, 2.7, 2.7]}, "next_atom_beyond_those_A": 3.78, "Voronoi_volume_A3": 13.5}, "nearest_atom_to_that_site_now_A": 2.61, "Si_to_that_A": 2.71, "over_the_lowest_form_eV": {"r²SCAN": 0.09}}], "lowest_form_over_the_lowest_state_of_Si_here_eV": {"r²SCAN": 2.53, "PBEsol": 2.74, "RPBE": 2.38}, "main_hops": [{"hop": 1, "between_forms": ["A", "A"], "atoms_that_move_A": [["Si", 2.6]], "Si_at_the_top": {"neighbours_A": {"Ru": [2.37, 2.37, 2.37, 2.37]}, "next_atom_beyond_those_A": 2.99, "Voronoi_volume_A3": 16.8, "Bader_charge_e": 0.76}, "top_over_its_two_ends_eV": {"r²SCAN": [0.66, 0.66]}, "top_over_the_lowest_form_eV": {"r²SCAN": 0.66}}, {"hop": 2, "between_forms": ["A", "B"], "atoms_that_move_A": [["Ru", 2.58]], "Ru_at_the_top": {"neighbours_A": {"Si": [2.35], "Ru": [2.42, 2.5, 2.63, 2.79, 2.83]}, "next_atom_beyond_those_A": 3.06, "Voronoi_volume_A3": 17.2, "Bader_charge_e": -0.17}, "top_over_its_two_ends_eV": {"r²SCAN": [1.79, 1.7]}, "top_over_the_lowest_form_eV": {"r²SCAN": 1.79}}], "lowest_route_in_any_direction": {"hops_in_a_repeat": 6, "repeat_A": 4.26, "highest_hop": 2, "migration_barrier_eV": {"r²SCAN": 1.79, "PBEsol": 1.89, "RPBE": 1.64}}}, {"defect": "Si as an interstitial, or on a site beside an interstitial Ru atom", "not_calculated": "The learned potential put this defect's forms, and any routes that it found, over 1 eV above another's."}], "at_the_interface": [{"defect": "Si on a site", "searched": {"PET-MAD": {"starts": 34, "forms": 18}, "r²SCAN": {"forms": 1}}, "forms": [{"form": "A", "Si": {"height_A": -1.15, "neighbours_A": {"Ru": [2.5, 2.5, 2.5, 2.54, 2.55, 2.55, 2.74, 2.74, 2.75]}, "next_atom_beyond_those_A": 3.29, "Voronoi_volume_A3": 14.8, "from_the_nearest_Ru_site_A": 0.13, "Bader_charge_e": 0.44}, "over_the_lowest_form_eV": {"r²SCAN": 0.0}}], "lowest_form_over_the_lowest_state_of_Si_here_eV": {"r²SCAN": 0.0, "PBEsol": 0.0, "RPBE": 0.0}}, {"defect": "Si in place of Ru, with one Ru vacancy", "searched": {"PET-MAD": {"starts": 292, "forms": 269, "paths": 344}, "r²SCAN": {"forms": 14, "paths": 7, "further_tops_looked_at": 7}}, "forms": [{"form": "A", "Si": {"height_A": -0.7, "neighbours_A": {"N": [1.87]}, "next_atom_beyond_those_A": 2.57, "Voronoi_volume_A3": 14.6, "from_the_nearest_Ru_site_A": 0.32, "Bader_charge_e": 0.85}, "emptiest_Ru_site_before_it_was_emptied": {"height_A": -1.07, "neighbours_A": {"N": [2.23], "Si": [2.38], "Ru": [2.52, 2.59, 2.62, 2.65, 2.68, 2.7, 2.78, 2.82, 2.82]}, "next_atom_beyond_those_A": 3.02, "Voronoi_volume_A3": 13.0}, "nearest_atom_to_that_site_now_A": 2.12, "Si_to_that_A": 2.85, "over_the_lowest_form_eV": {"r²SCAN": 0.0}}, {"form": "B", "Si": {"height_A": -1.21, "neighbours_A": {"Ru": [2.45, 2.46, 2.49, 2.54, 2.58, 2.69, 2.72, 2.82]}, "next_atom_beyond_those_A": 3.19, "Voronoi_volume_A3": 16.1, "from_the_nearest_Ru_site_A": 0.22, "Bader_charge_e": 0.43}, "emptiest_Ru_site_before_it_was_emptied": {"height_A": -1.02, "neighbours_A": {"Ru": [2.55, 2.57, 2.61, 2.61, 2.61, 2.62, 2.68, 2.82, 2.85], "N": [3.03, 3.07], "Si": [3.04]}, "next_atom_beyond_those_A": 3.55, "Voronoi_volume_A3": 15.1}, "nearest_atom_to_that_site_now_A": 2.54, "Si_to_that_A": 2.71, "over_the_lowest_form_eV": {"r²SCAN": 0.03}}, {"form": "C", "Si": {"height_A": -1.16, "neighbours_A": {"Ru": [2.48, 2.49, 2.5, 2.53, 2.56, 2.68, 2.72, 2.77]}, "next_atom_beyond_those_A": 3.26, "Voronoi_volume_A3": 16.1, "from_the_nearest_Ru_site_A": 0.14, "Bader_charge_e": 0.38}, "emptiest_Ru_site_before_it_was_emptied": {"height_A": -0.91, "neighbours_A": {"N": [2.38, 2.84], "Si": [2.49, 2.83], "Ru": [2.58, 2.6, 2.61, 2.68, 2.7, 2.71, 2.73, 2.83, 2.87]}, "next_atom_beyond_those_A": 3.63, "Voronoi_volume_A3": 13.4}, "nearest_atom_to_that_site_now_A": 2.47, "Si_to_that_A": 2.59, "over_the_lowest_form_eV": {"r²SCAN": 0.13}}, {"form": "D", "Si": {"height_A": -0.68, "neighbours_A": {"N": [1.85]}, "next_atom_beyond_those_A": 2.54, "Voronoi_volume_A3": 15.2, "from_the_nearest_Ru_site_A": 0.33, "Bader_charge_e": 0.87}, "emptiest_Ru_site_before_it_was_emptied": {"height_A": -0.98, "neighbours_A": {"N": [2.15], "Ru": [2.56, 2.62, 2.62, 2.63, 2.64, 2.69, 2.7, 2.82, 2.82]}, "next_atom_beyond_those_A": 3.19, "Voronoi_volume_A3": 14.2}, "nearest_atom_to_that_site_now_A": 2.31, "Si_to_that_A": 2.95, "over_the_lowest_form_eV": {"r²SCAN": 1.28}}, {"form": "E", "Si": {"height_A": -0.57, "neighbours_A": {"N": [1.83]}, "next_atom_beyond_those_A": 2.38, "Voronoi_volume_A3": 14.0, "from_the_nearest_Ru_site_A": 0.47, "Bader_charge_e": 1.07}, "emptiest_Ru_site_before_it_was_emptied": {"height_A": -0.98, "neighbours_A": {"N": [2.15], "Ru": [2.56, 2.62, 2.62, 2.63, 2.64, 2.69, 2.7, 2.82, 2.82]}, "next_atom_beyond_those_A": 3.19, "Voronoi_volume_A3": 14.2}, "nearest_atom_to_that_site_now_A": 2.06, "Si_to_that_A": 2.98, "over_the_lowest_form_eV": {"r²SCAN": 1.34}}], "lowest_form_over_the_lowest_state_of_Si_here_eV": {"r²SCAN": 1.22, "PBEsol": 1.33, "RPBE": 1.09}, "main_hops": [{"hop": 1, "between_forms": ["one that isn't listed", "one that isn't listed"], "atoms_that_move_A": [["Ru", 2.68]], "Ru_at_the_top": {"height_A": -0.82, "neighbours_A": {"Si": [2.34, 2.36], "Ru": [2.48, 2.52], "N": [2.69]}, "next_atom_beyond_those_A": 3.1, "Voronoi_volume_A3": 18.7, "Bader_charge_e": -0.31, "moment_muB": 0.76}, "top_over_the_lowest_form_eV": {"r²SCAN": 2.27}}, {"hop": 2, "between_forms": ["one that isn't listed", "one that isn't listed"], "atoms_that_move_A": [["Si", 2.76], ["Ru", 2.72]], "Si_at_the_top": {"height_A": -1.14, "neighbours_A": {"Ru": [2.43, 2.47, 2.5, 2.54, 2.55, 2.58, 2.62, 2.82], "N": [2.91]}, "next_atom_beyond_those_A": 3.18, "Voronoi_volume_A3": 15.4, "Bader_charge_e": 0.52}, "top_over_the_lowest_form_eV": {"r²SCAN": 2.32}}, {"hop": 3, "between_forms": ["D", "E"], "atoms_that_move_A": [["Si", 3.07]], "Si_at_the_top": {"height_A": -0.98, "neighbours_A": {"Ru": [2.33, 2.35, 2.38]}, "next_atom_beyond_those_A": 2.95, "Voronoi_volume_A3": 18.7, "Bader_charge_e": 0.71}, "top_over_its_two_ends_eV": {"r²SCAN": [1.04, 0.98]}, "top_over_the_lowest_form_eV": {"r²SCAN": 2.32}}], "lowest_route_along_[2-1-10]": {"hops_in_a_repeat": 22, "repeat_A": {"[2-1-10]": 6.76, "[01-10]": 11.71}, "highest_hop": 3, "migration_barrier_eV": {"r²SCAN": 2.32, "PBEsol": 2.49, "RPBE": 2.19}}, "lowest_route_along_[01-10]": {"hops_in_a_repeat": 22, "repeat_A": {"[2-1-10]": 6.76, "[01-10]": 11.71}, "highest_hop": 3, "migration_barrier_eV": {"r²SCAN": 2.32, "PBEsol": 2.49, "RPBE": 2.19}}}, {"defect": "Si as an interstitial, or on a site beside an interstitial Ru atom", "searched": {"PET-MAD": {"starts": 276, "forms": 85, "paths": 646}, "r²SCAN": {"forms": 6, "paths": 3, "further_tops_looked_at": 5}}, "forms": [{"form": "A", "Si": {"height_A": 0.57, "neighbours_A": {"N": [1.79, 1.84]}, "next_atom_beyond_those_A": 2.2, "Voronoi_volume_A3": 11.2, "from_the_nearest_Ru_site_A": 2.0, "Bader_charge_e": 2.11}, "over_the_lowest_form_eV": {"r²SCAN": 0.0}}, {"form": "B", "Si": {"height_A": 0.68, "neighbours_A": {"N": [1.78]}, "next_atom_beyond_those_A": 2.21, "Voronoi_volume_A3": 14.0, "from_the_nearest_Ru_site_A": 2.03, "Bader_charge_e": 1.33}, "over_the_lowest_form_eV": {"r²SCAN": 0.87}}], "lowest_form_over_the_lowest_state_of_Si_here_eV": {"r²SCAN": 1.25, "PBEsol": 1.32, "RPBE": 1.25}, "main_hops": [{"hop": 1, "between_forms": ["one that isn't listed", "one that isn't listed"], "atoms_that_move_A": [["Si", 3.23]], "Si_at_the_top": {"height_A": 0.32, "neighbours_A": {"N": [1.68]}, "next_atom_beyond_those_A": 2.13, "Voronoi_volume_A3": 11.7, "Bader_charge_e": 1.77}, "top_over_the_lowest_form_eV": {"r²SCAN": 2.06}}, {"hop": 2, "between_forms": ["B", "A"], "atoms_that_move_A": [["Si", 3.33]], "Si_at_the_top": {"height_A": 0.41, "neighbours_A": {"N": [1.67]}, "next_atom_beyond_those_A": 2.19, "Voronoi_volume_A3": 13.0, "Bader_charge_e": 1.47}, "top_over_its_two_ends_eV": {"r²SCAN": [1.24, 2.11]}, "top_over_the_lowest_form_eV": {"r²SCAN": 2.11}}], "lowest_route_along_[2-1-10]": {"hops_in_a_repeat": 10, "repeat_A": {"[2-1-10]": 6.76, "[01-10]": 11.71}, "highest_hop": 2, "migration_barrier_eV": {"r²SCAN": 2.11, "PBEsol": 2.25, "RPBE": 1.89}}, "lowest_route_along_[01-10]": {"hops_in_a_repeat": 10, "repeat_A": {"[2-1-10]": 6.76, "[01-10]": 11.71}, "highest_hop": 2, "migration_barrier_eV": {"r²SCAN": 2.11, "PBEsol": 2.25, "RPBE": 1.89}}}], "result": {"in the perfect crystal": {"carried_in_r²SCAN_by": "Si in place of Ru, with one Ru vacancy", "activation_energy_eV": {"r²SCAN": 4.32, "PBEsol": 4.62, "RPBE": 4.02}}, "along [2-1-10]": {"carried_in_r²SCAN_by": "Si as an interstitial, or on a site beside an interstitial Ru atom", "activation_energy_eV": {"r²SCAN": 3.36, "PBEsol": 3.57, "RPBE": 3.14}}, "along [01-10]": {"carried_in_r²SCAN_by": "Si as an interstitial, or on a site beside an interstitial Ru atom", "activation_energy_eV": {"r²SCAN": 3.36, "PBEsol": 3.57, "RPBE": 3.14}}, "segregation_energy_eV_negative_if_bound": {"r²SCAN": -1.1, "PBEsol": -1.14, "RPBE": -1.05}, "easiest_top_over_the_lowest_state_in_the_perfect_crystal_eV": {"r²SCAN": 2.26, "PBEsol": 2.43, "RPBE": 2.09}, "easiest_direction_less_the_perfect_crystal_eV": {"r²SCAN": -0.96, "PBEsol": -1.05, "RPBE": -0.88}, "agreement": "The methods agree on the sign. In r²SCAN, PBEsol and RPBE the activation energy is lower along the interface. They span 0.17 eV, or 16% of the largest.", "with_the_segregation_energy_counted": {"about": "That difference plus the segregation energy is the change in the activation energy of the flux of Si, while it's dilute and in equilibrium with the perfect crystal. A strongly bound one soon fills its sites, and then gains less.", "easiest_direction_less_the_perfect_crystal_eV": {"r²SCAN": -2.06, "PBEsol": -2.19, "RPBE": -1.92}, "agreement": "The methods agree on the sign. In r²SCAN, PBEsol and RPBE that flux has a lower activation energy along the interface. They span 0.27 eV, or 12% of the largest."}, "log10_rates": {"about": "The common logarithm of (kT/h) exp(−E/kT), per second, with that activation energy as E. The prefactor is assumed, and entropies and correlation are left out, so it may be off by a few powers of ten.", "at_100_C": {"easiest direction": {"r²SCAN": -32.5, "PBEsol": -35.3, "RPBE": -29.5, "spread": 5.8}, "perfect crystal": {"r²SCAN": -45.5, "PBEsol": -49.5, "RPBE": -41.4, "spread": 8.1}}, "at_400_C": {"easiest direction": {"r²SCAN": -12.0, "PBEsol": -13.6, "RPBE": -10.4, "spread": 3.2}, "perfect crystal": {"r²SCAN": -19.2, "PBEsol": -21.4, "RPBE": -17.0, "spread": 4.4}}}}, "structures": {"of": "Si as an interstitial, or on a site beside an interstitial Ru atom, at the interface, relaxed in r²SCAN", "cell_A": [[13.5215, 0.0, 0.0], [-6.7608, 11.71, 0.0], [0.0, 0.0, 24.551]], "interface_at_z_A": 12.28, "symbols": "Si Si Si N N N N Si Si Si N N N N Si Si Si N N N N Si Si Si N N N N Si Si Si N N N N Si Si Si N N N N Ru Ru Ru Ru Ru Ru Ru Ru Ru Ru Ru Ru Ru Ru Ru Ru Ru Ru Ru Ru Ru Ru Ru Ru Ru Si Si Si N N N N Si Si Si N N N N Si Si Si N N N N Si Si Si N N N N Si Si Si N N N N Si Si Si N N N N Si Si Si N N N N Si Si Si N N N N Si Si Si N N N N Si Si Si N N N N Si Si Si N N N N Si Si Si N N N N Si Si Si N N N N Si Si Si N N N N Si Si Si N N N N Si Si Si N N N N Si Si Si N N N N Si Si Si N N N N Ru Ru Ru Ru Ru Ru Ru Ru Ru Ru Ru Ru Ru Ru Ru Ru Ru Ru Ru Ru Ru Ru Ru Ru Ru Ru Ru Ru Ru Ru Ru Ru Ru Ru Ru Ru Ru Ru Ru Ru Ru Ru Ru Ru Ru Ru Ru Ru Ru Ru Ru Ru Ru Ru Ru Ru Ru Ru Ru Ru Ru Ru Ru Ru Ru Ru Ru Ru Ru Ru Ru Ru Ru Ru Ru Ru Ru Ru Ru Ru Ru Ru Ru Ru Ru Ru Ru Ru Ru Ru Ru Ru Ru Ru Ru Ru Ru Ru Ru Ru Ru Ru Ru Ru Ru Ru Ru Ru Ru Ru Ru Ru Ru Ru Ru Ru Ru Ru Ru Ru Ru Ru Ru Ru Ru Si", "lowest_form_A": [[5.56, 6.4, 21.94], [5.19, 9.4, 21.88], [2.72, 7.6, 21.95], [4.49, 7.79, 22.01], [11.28, 1.07, 21.82], [6.95, 1.43, 21.82], [2.04, 9.21, 21.82], [-1.22, 10.32, 21.88], [5.22, 1.65, 21.95], [-4.0, 11.5, 21.94], [4.5, 0.03, 22.01], [4.53, 5.0, 21.82], [0.17, 5.33, 21.82], [2.06, 1.39, 21.82], [-1.19, 2.46, 21.95], [-1.56, 5.52, 21.94], [9.54, 3.7, 21.88], [-2.23, 3.9, 22.01], [-2.26, 8.89, 21.8], [6.95, 9.22, 21.8], [8.83, 5.32, 21.8], [7.97, 1.47, 23.22], [1.5, 10.07, 23.22], [10.8, 0.17, 23.22], [9.01, 0.0, 23.22], [2.04, 6.82, 23.37], [6.61, 6.43, 23.38], [4.72, 10.33, 23.2], [1.08, 5.34, 23.28], [1.6, 2.17, 23.28], [4.08, 4.2, 23.28], [2.25, 3.9, 23.21], [-4.5, 10.58, 23.38], [-0.18, 10.26, 23.2], [4.88, 2.63, 23.37], [7.9, 9.18, 23.23], [8.38, 6.16, 23.23], [-2.76, 8.08, 23.23], [-4.51, 7.81, 23.18], [8.97, 2.83, 23.2], [-0.17, 2.26, 23.37], [-2.11, 6.41, 23.38], [4.95, 10.17, 0.68], [10.39, 0.82, 0.84], [9.0, 3.11, 0.68], [7.59, 5.4, 0.71], [6.31, 7.77, 0.62], [-5.88, 10.24, 0.71], [-0.46, 0.89, 0.66], [-1.81, 3.14, 0.74], [-3.13, 5.49, 0.62], [-4.51, 7.81, 0.79], [-3.19, 10.16, 0.62], [2.24, 0.79, 0.64], [0.85, 3.18, 0.82], [-0.44, 5.47, 0.64], [-1.72, 7.78, 0.71], [-0.43, 10.15, 0.68], [4.94, 0.76, 0.74], [3.58, 3.05, 0.82], [2.33, 5.48, 0.82], [1.0, 7.76, 0.66], [2.27, 10.11, 0.84], [7.61, 0.78, 0.84], [6.22, 3.07, 0.66], [4.96, 5.45, 0.64], [3.63, 7.81, 0.74], [5.62, 6.43, 13.28], [5.27, 9.61, 13.26], [2.87, 7.59, 13.32], [4.62, 7.94, 13.35], [11.35, 1.27, 13.37], [6.8, 1.49, 13.34], [2.17, 9.21, 13.53], [-1.11, 10.2, 13.3], [5.09, 1.6, 13.32], [-4.02, 11.47, 13.28], [-2.22, 11.59, 13.36], [4.51, 5.06, 13.23], [0.15, 5.32, 13.22], [2.11, 1.41, 13.22], [-1.19, 2.66, 13.33], [-1.58, 5.62, 13.28], [9.39, 3.74, 13.3], [11.15, 4.01, 13.36], [-2.13, 8.81, 13.23], [6.99, 9.4, 13.21], [8.67, 5.3, 13.23], [7.87, 1.47, 14.62], [1.46, 9.96, 14.89], [10.88, 0.29, 14.66], [9.0, -0.06, 14.49], [2.25, 6.75, 14.72], [6.56, 6.41, 14.74], [4.78, 10.39, 14.73], [1.2, 5.33, 14.62], [1.58, 2.32, 14.62], [3.99, 4.14, 14.62], [2.26, 3.94, 14.52], [-4.51, 10.67, 14.74], [-0.21, 10.22, 14.79], [4.65, 2.51, 14.73], [7.99, 9.27, 14.62], [8.28, 6.23, 14.63], [-2.75, 8.01, 14.63], [-4.51, 7.83, 14.56], [8.95, 2.84, 14.72], [-0.16, 2.56, 14.74], [-2.04, 6.42, 14.75], [5.54, 6.39, 16.14], [5.24, 9.44, 16.12], [2.77, 7.58, 16.18], [4.5, 7.83, 16.11], [11.27, 1.08, 16.14], [6.97, 1.43, 16.12], [2.01, 9.18, 16.27], [-1.26, 10.29, 16.18], [5.2, 1.64, 16.14], [-4.03, 11.55, 16.14], [4.49, 0.02, 16.13], [4.5, 4.96, 16.1], [0.23, 5.36, 16.1], [2.01, 1.45, 16.1], [-1.2, 2.51, 16.15], [-1.53, 5.54, 16.14], [9.5, 3.73, 16.12], [11.27, 3.92, 16.12], [-2.28, 8.86, 16.11], [6.99, 9.26, 16.09], [8.78, 5.34, 16.09], [7.96, 1.44, 17.54], [1.52, 10.1, 17.64], [10.77, 0.2, 17.56], [9.01, 0.0, 17.51], [2.26, 6.75, 17.61], [6.53, 6.37, 17.58], [4.74, 10.3, 17.56], [1.21, 5.33, 17.55], [1.54, 2.3, 17.54], [4.01, 4.11, 17.54], [2.25, 3.91, 17.52], [-4.53, 10.69, 17.58], [-0.24, 10.28, 17.59], [4.74, 2.5, 17.58], [7.97, 9.24, 17.53], [8.29, 6.2, 17.53], [-2.76, 8.0, 17.54], [-4.52, 7.81, 17.53], [9.0, 2.88, 17.55], [-0.22, 2.48, 17.59], [-2.02, 6.39, 17.58], [5.55, 6.38, 19.02], [5.22, 9.43, 18.99], [2.75, 7.61, 19.05], [4.5, 7.81, 19.03], [11.28, 1.04, 18.99], [6.98, 1.46, 18.98], [2.01, 9.22, 19.03], [-1.23, 10.29, 19.02], [5.22, 1.63, 19.03], [-4.02, 11.53, 19.02], [4.49, 0.01, 19.04], [4.52, 4.94, 18.99], [0.22, 5.35, 18.99], [2.01, 1.43, 18.98], [-1.21, 2.48, 19.03], [-1.54, 5.52, 19.02], [9.51, 3.72, 18.99], [-2.26, 3.91, 19.03], [-2.25, 8.85, 18.98], [6.98, 9.26, 18.97], [8.77, 5.33, 18.97], [7.97, 1.44, 20.41], [1.52, 10.1, 20.44], [10.78, 0.18, 20.42], [9.01, 0.0, 20.43], [2.24, 6.76, 20.48], [6.54, 6.38, 20.47], [4.73, 10.28, 20.42], [1.21, 5.33, 20.42], [1.54, 2.29, 20.42], [4.01, 4.1, 20.42], [2.25, 3.9, 20.44], [-4.52, 10.67, 20.46], [-0.24, 10.29, 20.43], [4.74, 2.49, 20.47], [7.97, 9.24, 20.4], [8.29, 6.2, 20.4], [-2.76, 7.99, 20.4], [-4.51, 7.81, 20.42], [9.02, 2.87, 20.42], [-0.22, 2.46, 20.47], [-2.03, 6.38, 20.47], [3.64, 10.94, 2.86], [9.0, 1.58, 2.86], [7.65, 3.89, 2.76], [6.32, 6.27, 2.84], [4.99, 8.6, 2.73], [6.3, 10.95, 2.76], [11.74, 1.58, 2.78], [10.34, 3.92, 2.73], [9.02, 6.2, 2.75], [7.63, 8.61, 2.75], [-4.48, 10.92, 2.84], [0.92, 1.54, 2.78], [-0.49, 3.94, 2.8], [-1.82, 6.24, 2.84], [-3.11, 8.61, 2.75], [-1.8, 10.9, 2.73], [3.6, 1.51, 2.8], [2.26, 3.9, 2.82], [0.88, 6.24, 2.78], [-0.43, 8.59, 2.76], [0.9, 10.9, 2.86], [6.29, 1.57, 2.78], [4.97, 3.92, 2.78], [3.66, 6.26, 2.8], [2.26, 8.56, 2.78], [4.98, 10.13, 4.91], [10.38, 0.79, 4.92], [9.02, 3.15, 4.91], [7.67, 5.45, 4.9], [6.31, 7.81, 4.91], [7.66, 10.15, 4.89], [-0.45, 0.78, 4.92], [11.71, 3.12, 4.92], [10.36, 5.45, 4.92], [-4.5, 7.8, 4.89], [-3.14, 10.14, 4.91], [2.26, 0.78, 4.9], [0.89, 3.12, 4.92], [-0.45, 5.47, 4.9], [-1.8, 7.81, 4.89], [-0.47, 10.14, 4.91], [4.97, 0.77, 4.92], [3.62, 3.12, 4.92], [2.26, 5.48, 4.92], [0.91, 7.8, 4.92], [2.26, 10.14, 4.92], [7.65, 0.78, 4.92], [6.31, 3.12, 4.92], [4.97, 5.46, 4.9], [3.61, 7.81, 4.93], [3.63, 10.93, 7.07], [9.03, 1.57, 7.06], [7.68, 3.9, 7.06], [6.33, 6.23, 7.07], [4.95, 8.57, 7.04], [6.33, 10.93, 7.04], [11.76, 1.56, 7.08], [10.39, 3.88, 7.06], [9.03, 6.26, 7.04], [7.69, 8.57, 7.03], [-4.5, 10.93, 7.07], [0.91, 1.57, 7.08], [-0.43, 3.89, 7.09], [-1.8, 6.25, 7.07], [-3.16, 8.58, 7.03], [-1.8, 10.95, 7.05], [3.62, 1.58, 7.09], [2.26, 3.9, 7.04], [0.92, 6.25, 7.08], [-0.44, 8.58, 7.04], [0.9, 10.94, 7.07], [6.32, 1.58, 7.08], [4.96, 3.9, 7.09], [3.6, 6.24, 7.09], [2.25, 8.57, 7.08], [5.01, 10.11, 9.13], [10.39, 0.8, 9.16], [9.03, 3.11, 9.19], [7.74, 5.45, 9.15], [6.34, 7.8, 9.14], [7.65, 10.1, 9.14], [-0.42, 0.75, 9.23], [-1.73, 3.08, 9.21], [10.36, 5.46, 9.14], [-4.5, 7.8, 9.22], [-3.15, 10.13, 9.14], [2.26, 0.8, 9.16], [0.91, 3.09, 9.26], [-0.42, 5.46, 9.15], [-1.82, 7.85, 9.14], [-0.47, 10.13, 9.13], [4.97, 0.85, 9.19], [3.64, 3.14, 9.26], [2.23, 5.48, 9.26], [0.87, 7.81, 9.24], [2.25, 10.15, 9.15], [7.68, 0.8, 9.17], [6.33, 3.16, 9.24], [4.95, 5.45, 9.16], [3.54, 7.78, 9.21], [3.74, 10.92, 11.15], [9.06, 1.5, 11.24], [7.71, 3.98, 11.32], [6.38, 6.26, 11.11], [4.92, 8.46, 11.2], [6.41, 10.86, 11.29], [11.74, 1.43, 11.29], [10.5, 3.9, 11.22], [9.05, 6.19, 11.3], [7.62, 8.6, 11.3], [-4.5, 10.88, 11.11], [0.98, 1.51, 11.35], [-0.33, 3.91, 11.38], [-1.84, 6.27, 11.1], [-3.11, 8.64, 11.31], [-1.86, 11.04, 11.2], [3.58, 1.66, 11.38], [2.26, 3.91, 11.25], [0.84, 6.24, 11.36], [-0.54, 8.57, 11.29], [0.81, 10.97, 11.19], [6.45, 1.63, 11.27], [4.98, 3.99, 11.36], [3.56, 6.17, 11.37], [2.13, 8.61, 11.28], [2.34, 10.85, 12.84]], "top_of_the_easiest_route_A": [[5.56, 6.4, 21.94], [5.19, 9.4, 21.88], [2.72, 7.6, 21.95], [4.49, 7.79, 22.01], [11.28, 1.07, 21.82], [6.95, 1.43, 21.82], [2.04, 9.21, 21.82], [-1.22, 10.32, 21.88], [5.22, 1.65, 21.95], [-4.0, 11.5, 21.94], [4.5, 0.03, 22.01], [4.53, 5.0, 21.82], [0.17, 5.33, 21.82], [2.06, 1.39, 21.82], [-1.19, 2.46, 21.95], [-1.56, 5.52, 21.94], [9.54, 3.7, 21.88], [-2.23, 3.9, 22.01], [-2.26, 8.89, 21.8], [6.95, 9.22, 21.8], [8.83, 5.32, 21.8], [7.97, 1.47, 23.22], [1.5, 10.07, 23.22], [10.8, 0.17, 23.22], [9.01, 0.0, 23.22], [2.04, 6.82, 23.37], [6.61, 6.43, 23.38], [4.72, 10.33, 23.2], [1.08, 5.34, 23.28], [1.6, 2.17, 23.28], [4.08, 4.2, 23.28], [2.25, 3.9, 23.21], [-4.5, 10.58, 23.38], [-0.18, 10.26, 23.2], [4.88, 2.63, 23.37], [7.9, 9.18, 23.23], [8.38, 6.16, 23.23], [-2.76, 8.08, 23.23], [-4.51, 7.81, 23.18], [8.97, 2.83, 23.2], [-0.17, 2.26, 23.37], [-2.11, 6.41, 23.38], [4.95, 10.17, 0.68], [10.39, 0.82, 0.84], [9.0, 3.11, 0.68], [7.59, 5.4, 0.71], [6.31, 7.77, 0.62], [-5.88, 10.24, 0.71], [-0.46, 0.89, 0.66], [-1.81, 3.14, 0.74], [-3.13, 5.49, 0.62], [-4.51, 7.81, 0.79], [-3.19, 10.16, 0.62], [2.24, 0.79, 0.64], [0.85, 3.18, 0.82], [-0.44, 5.47, 0.64], [-1.72, 7.78, 0.71], [-0.43, 10.15, 0.68], [4.94, 0.76, 0.74], [3.58, 3.05, 0.82], [2.33, 5.48, 0.82], [1.0, 7.76, 0.66], [2.27, 10.11, 0.84], [7.61, 0.78, 0.84], [6.22, 3.07, 0.66], [4.96, 5.45, 0.64], [3.63, 7.81, 0.74], [5.61, 6.38, 13.28], [5.32, 9.48, 13.37], [2.81, 7.55, 13.32], [4.58, 7.86, 13.36], [11.27, 1.24, 13.76], [6.8, 1.34, 13.33], [2.1, 9.1, 13.33], [-1.2, 10.14, 13.32], [5.09, 1.52, 13.33], [-4.09, 11.42, 13.29], [-2.29, 11.54, 13.36], [4.5, 5.01, 13.22], [0.14, 5.29, 13.21], [2.1, 1.38, 13.23], [-1.25, 2.64, 13.34], [-1.6, 5.59, 13.27], [9.34, 3.69, 13.28], [11.1, 3.98, 13.34], [-2.2, 8.75, 13.24], [6.99, 9.11, 13.33], [8.64, 5.26, 13.2], [7.88, 1.38, 14.64], [1.54, 10.02, 14.64], [10.64, 0.19, 14.93], [8.94, -0.04, 14.65], [2.25, 6.68, 14.73], [6.54, 6.34, 14.75], [4.72, 10.33, 14.79], [1.19, 5.28, 14.62], [1.56, 2.29, 14.63], [3.98, 4.1, 14.62], [2.25, 3.89, 14.52], [-4.56, 10.61, 14.75], [-0.2, 10.19, 14.71], [4.66, 2.47, 14.72], [7.99, 9.16, 14.69], [8.26, 6.16, 14.64], [-2.76, 7.94, 14.66], [-4.5, 7.75, 14.63], [8.91, 2.81, 14.7], [-0.18, 2.53, 14.74], [-2.04, 6.37, 14.75], [5.53, 6.35, 16.15], [5.23, 9.39, 16.18], [2.73, 7.59, 16.15], [4.49, 7.78, 16.13], [11.25, 1.03, 16.3], [6.95, 1.41, 16.14], [2.01, 9.2, 16.13], [-1.23, 10.25, 16.13], [5.2, 1.6, 16.15], [-4.03, 11.51, 16.14], [4.49, -0.02, 16.11], [4.5, 4.92, 16.1], [0.22, 5.32, 16.1], [2.0, 1.41, 16.1], [-1.22, 2.45, 16.17], [-1.54, 5.48, 16.14], [9.48, 3.68, 16.12], [11.25, 3.86, 16.11], [-2.26, 8.82, 16.1], [6.98, 9.21, 16.14], [8.77, 5.3, 16.09], [7.95, 1.41, 17.55], [1.52, 10.06, 17.55], [10.76, 0.16, 17.67], [9.0, -0.03, 17.58], [2.23, 6.74, 17.59], [6.53, 6.34, 17.58], [4.73, 10.26, 17.61], [1.2, 5.31, 17.54], [1.53, 2.27, 17.55], [4.0, 4.08, 17.54], [2.24, 3.89, 17.52], [-4.53, 10.66, 17.59], [-0.24, 10.25, 17.56], [4.72, 2.47, 17.59], [7.97, 9.21, 17.56], [8.29, 6.17, 17.53], [-2.76, 7.97, 17.54], [-4.51, 7.78, 17.54], [8.98, 2.85, 17.56], [-0.22, 2.45, 17.6], [-2.02, 6.36, 17.58], [5.54, 6.36, 19.03], [5.22, 9.39, 19.03], [2.74, 7.6, 19.03], [4.5, 7.78, 19.05], [11.29, 1.02, 19.06], [6.97, 1.44, 18.99], [2.0, 9.2, 18.99], [-1.22, 10.27, 18.99], [5.21, 1.61, 19.03], [-4.02, 11.51, 19.03], [4.5, -0.01, 19.03], [4.51, 4.92, 18.98], [0.22, 5.34, 18.99], [2.01, 1.41, 18.99], [-1.21, 2.47, 19.05], [-1.54, 5.5, 19.03], [9.51, 3.7, 18.99], [-2.26, 3.89, 19.03], [-2.24, 8.83, 18.97], [6.98, 9.23, 19.0], [8.77, 5.31, 18.97], [7.97, 1.43, 20.41], [1.52, 10.08, 20.41], [10.77, 0.16, 20.45], [9.01, -0.01, 20.45], [2.24, 6.75, 20.48], [6.54, 6.36, 20.47], [4.72, 10.26, 20.44], [1.21, 5.32, 20.42], [1.54, 2.28, 20.42], [4.01, 4.09, 20.42], [2.25, 3.9, 20.44], [-4.51, 10.66, 20.47], [-0.24, 10.28, 20.42], [4.73, 2.48, 20.47], [7.98, 9.23, 20.41], [8.3, 6.19, 20.4], [-2.75, 7.98, 20.4], [-4.51, 7.8, 20.43], [9.01, 2.86, 20.42], [-0.21, 2.47, 20.48], [-2.03, 6.38, 20.47], [3.64, 10.95, 2.85], [8.99, 1.59, 2.85], [7.65, 3.9, 2.76], [6.31, 6.28, 2.83], [4.99, 8.61, 2.73], [6.3, 10.96, 2.76], [11.74, 1.59, 2.78], [10.34, 3.93, 2.73], [9.01, 6.21, 2.75], [7.63, 8.62, 2.75], [-4.48, 10.92, 2.83], [0.92, 1.55, 2.77], [-0.49, 3.95, 2.8], [-1.82, 6.25, 2.83], [-3.11, 8.62, 2.75], [-1.8, 10.91, 2.73], [3.6, 1.52, 2.8], [2.26, 3.91, 2.82], [0.88, 6.26, 2.78], [-0.43, 8.59, 2.76], [0.89, 10.91, 2.86], [6.29, 1.58, 2.78], [4.97, 3.93, 2.78], [3.66, 6.27, 2.8], [2.26, 8.57, 2.78], [4.98, 10.15, 4.9], [10.37, 0.81, 4.92], [9.01, 3.16, 4.9], [7.67, 5.47, 4.89], [6.31, 7.83, 4.9], [7.66, 10.16, 4.89], [-0.45, 0.8, 4.91], [11.71, 3.14, 4.91], [10.36, 5.48, 4.91], [-4.5, 7.82, 4.89], [-3.14, 10.16, 4.91], [2.26, 0.79, 4.9], [0.89, 3.13, 4.91], [-0.45, 5.49, 4.9], [-1.8, 7.83, 4.89], [-0.47, 10.16, 4.92], [4.96, 0.79, 4.93], [3.62, 3.13, 4.92], [2.26, 5.5, 4.92], [0.9, 7.82, 4.92], [2.26, 10.15, 4.91], [7.64, 0.8, 4.92], [6.31, 3.14, 4.92], [4.97, 5.48, 4.91], [3.61, 7.83, 4.92], [3.61, 10.94, 7.04], [9.01, 1.6, 7.05], [7.67, 3.93, 7.05], [6.32, 6.27, 7.07], [4.95, 8.6, 7.06], [6.31, 10.94, 7.03], [11.74, 1.59, 7.04], [10.36, 3.93, 7.04], [9.02, 6.29, 7.03], [7.68, 8.59, 7.02], [-4.49, 10.96, 7.05], [0.92, 1.6, 7.06], [-0.41, 3.94, 7.05], [-1.79, 6.29, 7.07], [-3.16, 8.61, 7.04], [-1.78, 10.97, 7.06], [3.62, 1.61, 7.09], [2.26, 3.93, 7.04], [0.92, 6.28, 7.08], [-0.44, 8.62, 7.06], [0.9, 10.96, 7.07], [6.32, 1.61, 7.08], [4.96, 3.92, 7.08], [3.59, 6.26, 7.09], [2.25, 8.6, 7.07], [4.94, 10.16, 9.14], [10.36, 0.8, 9.13], [9.02, 3.15, 9.18], [7.73, 5.49, 9.15], [6.33, 7.85, 9.15], [7.67, 10.12, 9.07], [-0.41, 0.78, 9.13], [-1.75, 3.21, 9.06], [10.35, 5.51, 9.13], [-4.5, 7.84, 9.22], [-3.14, 10.17, 9.14], [2.25, 0.83, 9.15], [0.9, 3.11, 9.25], [-0.41, 5.5, 9.15], [-1.82, 7.9, 9.15], [-0.43, 10.19, 9.2], [4.97, 0.88, 9.21], [3.64, 3.16, 9.26], [2.23, 5.51, 9.26], [0.88, 7.84, 9.24], [2.24, 10.18, 9.15], [7.67, 0.83, 9.2], [6.33, 3.19, 9.24], [4.95, 5.48, 9.16], [3.55, 7.81, 9.2], [3.6, 10.98, 11.21], [9.06, 1.58, 11.23], [7.71, 4.03, 11.32], [6.36, 6.29, 11.11], [4.91, 8.51, 11.23], [6.39, 10.83, 11.16], [11.79, 1.7, 11.03], [10.51, 3.95, 11.18], [9.04, 6.23, 11.3], [7.62, 8.63, 11.33], [-4.51, 10.9, 11.1], [0.95, 1.5, 11.39], [-0.33, 3.98, 11.38], [-1.83, 6.31, 11.1], [-3.11, 8.66, 11.32], [-1.86, 11.06, 11.22], [3.56, 1.68, 11.39], [2.26, 3.92, 11.24], [0.84, 6.28, 11.36], [-0.53, 8.6, 11.31], [0.96, 11.04, 11.25], [6.44, 1.66, 11.29], [4.97, 4.01, 11.35], [3.55, 6.19, 11.36], [2.15, 8.72, 11.27], [-1.51, 0.2, 12.69]]}, "run_times": ["search for forms and paths on the learned potential PET-MAD, 21 runs (95 to 319 atoms): 2 to 2,188 s each on 8 vCPUs (AMD EPYC, Intel Xeon).", "search for forms and paths on the learned potential PET-MAD, 2 runs (317 to 319 atoms): 9,733 to 31,562 s each on 16 vCPUs (AMD EPYC).", "force constants on the learned potential PET-MAD, from which DFT's optimiser starts, 14 runs (317 to 319 atoms): 128 to 1,469 s each on 8 vCPUs (AMD EPYC, Intel Xeon).", "r²SCAN relaxations of forms, paths and saddles in the DFT code, 20 runs (317 to 319 atoms): 13 to 270 s each on one H100.", "r²SCAN single point, with a search for lower electronic states, in the DFT code, 13 runs (317 to 319 atoms): 104 to 144 s each on one H100.", "PBEsol stresses of the perfect crystal, for its lattice, in the DFT code (2 atoms): 13 s on 16 vCPUs (AMD EPYC).", "PBEsol single point, with a search for lower electronic states, in the DFT code, 8 runs (317 to 319 atoms): 53 to 69 s each on one H100.", "RPBE stresses of the perfect crystal, for its lattice, in the DFT code (2 atoms): 13 s on 16 vCPUs (AMD EPYC).", "RPBE single point, with a search for lower electronic states, in the DFT code, 8 runs (317 to 319 atoms): 57 to 64 s each on one H100.", "r²SCAN single point, with a search for lower electronic states, in the DFT code (318 atoms): 100 s on one H200.", "PBEsol single point, with a search for lower electronic states, in the DFT code (318 atoms): 60 s on one H200.", "RPBE single point, with a search for lower electronic states, in the DFT code (318 atoms): 60 s on one H200.", "r²SCAN relaxations of forms, paths and saddles in the DFT code, 6 runs (95 to 96 atoms): 233 to 588 s each on 8 vCPUs (AMD EPYC, AMD EPYC 9755).", "r²SCAN single point, with a search for lower electronic states, in the DFT code, 6 runs (95 to 96 atoms): 584 to 1,384 s each on 8 vCPUs (AMD EPYC, AMD EPYC 9755).", "PBEsol single point, with a search for lower electronic states, in the DFT code, 4 runs (95 to 96 atoms): 355 to 791 s each on 8 vCPUs (AMD EPYC, AMD EPYC 9755, Intel Xeon 6975P-C).", "RPBE single point, with a search for lower electronic states, in the DFT code, 4 runs (95 to 96 atoms): 338 to 709 s each on 8 vCPUs (AMD EPYC, AMD EPYC 9755)."]}